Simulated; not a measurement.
{"formula": "LiRhTeO6", "space_group": "P-31c", "property": "band gap", "method": {"name": "HSE06, without phonons or spin–orbit coupling", "program": "dft", "known_error": "In our one test on a magnet of a 4d or 5d metal HSE06's gap was about 2 eV wider than the measured one, and in 44 magnetic insulators of 3d metals it missed by 0.7 eV on average."}, "notes": ["HSE06's band edges were sought on its k-mesh, at points where the ground state's bands lie at or near their edges, and where its own levels pointed to a narrower gap. So a place that symmetry doesn't fix is usually taken from those bands, and is only rough.", "HSE06 with spin–orbit coupling isn't set up here for magnets.", "Spin–orbit coupling, which is left out, may change this gap.", "An atomic sphere holds only a third to three quarters of a 4d or 5d ion's spin.", "Coordinates of k are in the reciprocal axes of the conventional cell.", "The remaining notes are on the crystal's structure and ground state.", "Without a U, r²SCAN can turn an insulating oxide or halide with moments into a metal.", "The magnetic orders were compared without spin–orbit coupling, which is strong on Rh, and can change which is lowest.", "r²SCAN can give a metal moments that are too large, or that the real one lacks, and can choose the wrong order."], "caution": "Some of these results are doubtful; see the notes after them.", "structure": {"cell": {"a": 5.113, "c": 9.151}, "sites": [["Li", "2b", 0, 0, 0], ["Rh", "2c", "1/3", "2/3", 0.25], ["Te", "2d", "2/3", "1/3", 0.25], ["O", "12i", 0.0022, 0.3591, 0.6356]], "relaxed_in": "r²SCAN", "starting_structure": "a calculated one from the Alexandria database"}, "values": {"band_gap_eV": 0.31, "gap_type": "indirect", "valence_top_at": "near k = (0.33, 0.33, 0.25)", "conduction_bottom_at": "near k = (0.07, 0.07, 0.33)", "least_direct_gap_eV": 0.54, "least_direct_gap_at": "near k = (0.34, 0.33, 0.19)", "band_gap_with_spin_orbit_eV": null, "sizes_of_the_largest_moments_within_atomic_spheres_μB": {"Rh": 0.77, "O": 0.16}}, "ground_state": {"method": "r²SCAN", "program": "dft", "energy_above_hull_meV_per_atom": 99, "band_gap_eV": 0.0, "band_gap_with_spin_orbit_eV": 0.0, "magnetic_order": "antiferromagnetic", "kind_of_order_is_decided_in_this_method": false}, "notes_on_the_results": {"notes": ["HSE06 can hold up moments and open a false gap in a compound of a 4d or 5d metal that is really a metal, as many ruthenates and molybdates are.", "The remaining notes are on the crystal's structure and ground state.", "The magnetic order is undecided, since the lowest states are too close to rank with confidence.", "The Rh ions lie on a symmetry axis and, by a rough count from the net moment, may have their d level partly filled, and no run started from a Jahn–Teller distortion that alternates from ion to ion. So r²SCAN could have missed a gap that needs such a distortion, or an order of the orbitals or charges.", "Spin–orbit coupling takes the ground state's density of states at the Fermi level from 0.14 to 0.23 per eV per atom."]}, "run_times": {"this_property": ["HSE06 single point with band energies, 6 runs (18 atoms, 75 k-points, spin-polarised): from 3.2 min (bands at 8 k-points) to 6.0 min (bands at 18 k-points) on 16 vCPUs (Intel Xeon), summing to 27 min.", "PBEsol+U single point, 4 runs (18 atoms, 18 k-points, spin-polarised): 11 to 24 s each on 4 vCPUs (Intel Xeon), summing to 67 s.", "PBEsol+U search for the lowest filling of the orbitals (18 atoms, 18 k-points, spin-polarised, light settings): 49 s on 4 vCPUs (Intel Xeon).", "Together these used 7.3 vCPU-hours."]}}